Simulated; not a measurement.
{"formula": "K2PtC2", "space_group": "P-3m1", "property": "electronic permittivity and Born charges", "method": {"name": "HSE06 perturbation theory, with the ions held, on the structure from r²SCAN", "program": "dft", "known_error": "In our tests of HSE06 on 19 crystals without moments, the electronic permittivity was typically 2% from the measured one, and at worst 35% too low."}, "notes": ["The indices and the reflectance, at normal incidence, hold well below the gap and above the vibrations, and the polarisability is by Clausius and Mossotti's relation. A single permittivity is a mean over directions, and the single index and the reflectance follow from the mean electronic permittivity. The principal indices are listed lowest first, and the birefringence is their spread.", "Tensors have x along a and y in the plane of a and b, and a Born tensor is that of the atom at its site's listed position, with a row for each direction of the field.", "The structure's stability wasn't tested in HSE06.", "The values leave out spin–orbit coupling.", "The remaining notes are on the crystal's structure and ground state.", "In an intermetallic compound, boride, carbide or silicide of a transition metal, the gap in r²SCAN can be too wide as well as too narrow.", "With spin–orbit coupling a gap in r²SCAN is usually too narrow, so it needn't be nearer the real one than the gap without."], "caution": "Some of these results are doubtful; see the notes after them.", "structure": {"cell": {"a": 5.131, "c": 5.202}, "sites": [["K", "2d", "1/3", "2/3", 0.2784], ["Pt", "1a", 0, 0, 0], ["C", "2c", 0, 0, 0.3783]], "relaxed_in": "r²SCAN", "starting_structure": "a calculated one from the Materials Project"}, "values": {"electronic_permittivity": 5.5, "refractive_index": 2.34, "principal_refractive_indices": [1.774, 1.774, 3.193], "birefringence": 1.42, "reflectance_below_the_gap": 0.162, "electronic_polarisability_Å3_per_formula_unit": 17.0, "electronic_permittivity_tensor": [[3.15, 0, 0], [0, 3.15, 0], [0, 0, 10.2]], "born_charges_e": [{"site": "K", "mean": 1.12, "tensor": [[1.19, 0, 0], [0, 1.19, 0], [0, 0, 0.97]]}, {"site": "Pt", "mean": -1.98, "tensor": [[-1.28, 0, 0], [0, -1.28, 0], [0, 0, -3.37]]}, {"site": "C", "mean": -0.13, "tensor": [[-0.55, 0, 0], [0, -0.55, 0], [0, 0, 0.72]]}]}, "ground_state": {"method": "r²SCAN", "program": "dft", "energy_above_hull_meV_per_atom": 0, "magnetic_order": "none"}, "notes_on_the_results": {"notes": ["Where the gap without exact exchange is narrow or closed, as it is here, HSE06's electronic permittivity can be far off."]}, "run_times": {"this_property": ["HSE06 single point (5 atoms, 5×5×5 k-mesh): 6 s on 16 vCPUs (AMD EPYC).", "HSE06 DFPT permittivity and Born charges with their ground state (5 atoms, 5×5×5 k-mesh, 12×12×12 k-mesh for the field's response in a reduced basis, 16×16×16 k-mesh for the sum of the electric susceptibility, 3×3×3 k-mesh for the exact exchange in that response): 6.4 min on 16 vCPUs (AMD EPYC).", "Together these used 1.7 vCPU-hours."]}}